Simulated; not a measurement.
{"formula": "Sr2B5O9(OH)·H2O", "space_group": "P1", "property": "spontaneous polarisation and its reversal", "method": {"name": "r²SCAN, by the Berry phase along a path from a relaxed non-polar structure, at 0 K", "program": "The DFT code, with our own scripts for that structure, the path, the branch and the barrier", "known_error": "No measurement tests this route's polarisation, but those of 22 ferroelectric phases were typically 28% from the measured ones in our tests."}, "notes": ["The polarisation by this route is the change from the reference, a non-polar structure halfway to the reversed crystal, on the one branch that the Berry phase follows over 8 points of a path from there to the crystal, which are interpolated and not relaxed. It is the charge that this route carries, and one that moves other atoms, or turns whole molecules, can give another size or the opposite sign.", "Protons move on this route. One that turns whole molecules or groups right over isn't tried, and may be far easier, with a polarisation of another size or the opposite sign.", "The components add as vectors along the cell's oblique axes, and so aren't projections.", "The reference was relaxed with its symmetry held, and is given with its own axes, origin and order of sites.", "The ideal field comes from the path's steepest slope of the energy against the polarisation, with the whole crystal turning over at once. Real crystals switch at far lower fields, by moving the walls between domains, if they don't break down first.", "References were sought only in the crystal's primitive cell. An antipolar order that needs a larger cell wasn't tried, and could lie far lower, even below the crystal.", "The remaining notes are on the crystal's structure and ground state.", "The gap in r²SCAN is typically 20 to 30% too narrow, by our tests."], "caution": "Some of these results are doubtful; see the notes after them.", "values": {"spontaneous_polarisation_μC_per_cm2": null, "switching_barrier_upper_bound_meV_per_atom": 399, "polar_well_depth_upper_bound_meV_per_atom": 147, "ideal_switching_field_upper_bound_MV_per_cm": 673, "polarisation_by_this_route_μC_per_cm2": 35.1, "its_components_along_the_axes_μC_per_cm2": {"a": -24.6, "b": 26.9, "c": 24.0}, "quanta_between_branches_μC_per_cm2": {"a": 24.8, "b": 24.9, "c": 43.3}, "shifts_along_the_polarisation_Å": {"Sr1": 0.01, "Sr2": 0.02, "Sr3": -0.06, "Sr4": 0.0, "H1": 0.49, "H2": 0.77, "H3": 0.15, "H4": 0.0, "H5": 0.24, "H6": 0.5, "B1": 0.42, "B2": -0.01, "B3": 0.29, "B4": 0.22, "B5": 0.15, "B6": 0.16, "B7": 0.7, "B8": -0.07, "B9": 0.49, "B10": 0.04, "O1": 0.07, "O2": 0.43, "O3": 0.14, "O4": 0.13, "O5": -0.13, "O6": 0.18, "O7": -0.24, "O8": -0.49, "O9": 0.44, "O10": -0.55, "O11": -0.12, "O12": 0.54, "O13": -0.06, "O14": -0.94, "O15": -0.18, "O16": -0.64, "O17": 0.15, "O18": 0.56, "O19": -0.17, "O20": 0.63, "O21": 0.13, "O22": 0.13}, "reference_band_gap_eV": 4.76, "reference_energy_above_the_crystal_meV_per_atom": 147, "reference_structure": {"space_group": "P-1", "cell": {"a": 6.518, "b": 6.589, "c": 12.156, "alpha": 93.23, "beta": 97.22, "gamma": 118.69}, "sites": [["Sr", "1a", 0, 0, 0], ["Sr", "1g", 0, 0.5, 0.5], ["Sr", "2i", 0.4551, 0.9014, 0.7501], ["H", "1d", 0.5, 0, 0], ["H", "1f", 0.5, 0, 0.5], ["H", "2i", 0.4457, 0.2282, 0.4605], ["H", "2i", 0.4532, 0.7186, 0.9645], ["B", "1b", 0, 0, 0.5], ["B", "1c", 0, 0.5, 0], ["B", "2i", 0.0289, 0.4949, 0.2264], ["B", "2i", 0.1054, 0.2157, 0.7082], ["B", "2i", 0.1093, 0.199, 0.2783], ["B", "2i", 0.4374, 0.5864, 0.2535], ["O", "2i", 0.0416, 0.7336, 0.8111], ["O", "2i", 0.0482, 0.1685, 0.5789], ["O", "2i", 0.0578, 0.2368, 0.3814], ["O", "2i", 0.0681, 0.966, 0.2416], ["O", "2i", 0.1225, 0.4466, 0.7316], ["O", "2i", 0.1262, 0.4177, 0.9702], ["O", "2i", 0.2677, 0.6602, 0.236], ["O", "2i", 0.3386, 0.2359, 0.7412], ["O", "2i", 0.3672, 0.3621, 0.2656], ["O", "2i", 0.4337, 0.1223, 0.0438], ["O", "2i", 0.4364, 0.8204, 0.5412]]}}, "structure": {"cell": {"a": 6.495, "b": 6.512, "c": 11.329, "alpha": 88.33, "beta": 86.12, "gamma": 61.37}, "sites": [["Sr", "1a", 0, 0, 0], ["Sr", "1a", 0.0033, 0.813, 0.4759], ["Sr", "1a", 0.4132, 0.9532, 0.6879], ["Sr", "1a", 0.4126, 0.4544, 0.1946], ["H", "1a", 0.925, 0.6468, 0.7259], ["H", "1a", 0.9633, 0.2597, 0.2273], ["H", "1a", 0.8685, 0.2076, 0.7617], ["H", "1a", 0.8976, 0.7481, 0.2353], ["H", "1a", 0.9232, 0.9395, 0.7349], ["H", "1a", 0.9198, 1.0316, 0.233], ["B", "1a", 0.3119, 0.3432, 0.9563], ["B", "1a", 0.353, 0.1617, 0.4163], ["B", "1a", 0.4028, 0.4138, 0.7477], ["B", "1a", 0.4158, 0.9181, 0.2393], ["B", "1a", 0.4949, 0.6029, 0.9089], ["B", "1a", 0.493, 0.4109, 0.5218], ["B", "1a", 0.5301, 0.9153, 0.0144], ["B", "1a", 0.5754, 0.7247, 0.4329], ["B", "1a", 0.8715, 0.5236, 0.9949], ["B", "1a", 0.9055, 0.3313, 0.4746], ["O", "1a", 0.0163, 0.7919, 0.2487], ["O", "1a", 0.0963, 0.3571, 0.0148], ["O", "1a", 0.1381, 0.1691, 0.4789], ["O", "1a", 0.3097, 0.3139, 0.8276], ["O", "1a", 0.3185, 0.5623, 0.9772], ["O", "1a", 0.3363, 0.1367, 0.2852], ["O", "1a", 0.3727, 0.372, 0.4266], ["O", "1a", 0.3987, 0.3584, 0.6333], ["O", "1a", 0.4004, 0.881, 0.1228], ["O", "1a", 0.4413, 0.8475, 0.9156], ["O", "1a", 0.441, 0.6571, 0.5192], ["O", "1a", 0.497, 0.5499, 0.7811], ["O", "1a", 0.5033, 0.7252, 0.3109], ["O", "1a", 0.5109, 0.1457, 0.0079], ["O", "1a", 0.5511, 0.9525, 0.4603], ["O", "1a", 0.7306, 0.4449, 0.9512], ["O", "1a", 0.7499, 0.2541, 0.5118], ["O", "1a", 0.7867, 0.7529, 0.0234], ["O", "1a", 0.8305, 0.5535, 0.4344], ["O", "1a", 0.8507, 0.2111, 0.2076], ["O", "1a", 0.8512, 0.7934, 0.6846], ["O", "1a", 0.9887, 0.0471, 0.7706]], "relaxed_in": "r²SCAN", "starting_structure": "a measured one from the Crystallography Open Database"}, "ground_state": {"method": "r²SCAN", "program": "dft", "energy_above_hull_meV_per_atom": 0, "magnetic_order": "none"}, "notes_on_the_results": {"notes": ["The polarisation is given as this route's and not as the crystal's, since the route breaks covalent bonds of B and O, and so doesn't show that a field could reverse the crystal.", "The shifts of the crystal's sites run from the reference to the crystal, and are measured from the mean of the O atoms. The largest shift in any direction is 1.39 Å, of O.", "The path has a hump, 45% of the way from the crystal to the reference. It may be far smaller or absent on a better path, and another route could be easier. Without the hump, the barrier would be the reference's own height.", "The path has a gap at every point that was calculated.", "The search went on to far references, which take a large shear, or a shift of over 1.2 Å for some atom or 0.56 Å as a root mean square, but any that DFT was given couldn't be relaxed, or changed too far as it relaxed."]}, "run_times": {"this_property": ["r²SCAN relaxation, 6 runs (42 atoms, 24 k-points): from 10 s (2 steps) to 69 s (30 steps) on 16 vCPUs (AMD EPYC), summing to 3.3 min.", "r²SCAN single point, 3 runs (42 atoms): from 18 s (96 k-points) to 25 s (108 k-points) on 16 vCPUs (AMD EPYC), summing to 64 s.", "r²SCAN single point with band energies, 2 runs (42 atoms, 24 k-points): 9 s (bands at 7 k-points) and 25 s (bands at 112 k-points) on 16 vCPUs (AMD EPYC).", "r²SCAN single point with Berry-phase polarisation, 8 runs (42 atoms, 48 k-points): 14 to 24 s each on 16 vCPUs (AMD EPYC), summing to 2.6 min.", "The learned potential PET-OMat, screening of polarisation-switching paths (42 atoms, 2 paths): 33 s on 4 vCPUs (Intel Xeon).", "Together these used 2.1 vCPU-hours."]}}